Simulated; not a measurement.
{"formula": "Ni14GaSn", "space_group": "P4/mmm", "property": "Mössbauer parameters", "of": {"nucleus": "119Sn"}, "method": {"name": "r²SCAN", "program": "dft", "known_error": "In our tests its isomer shifts missed 27 measured ones by 0.12 mm/s on average, and its splittings were typically a quarter off, and too large for tin(II)."}, "notes": ["The parameters are for atoms at rest. Velocities are for the γ ray of 23.87 keV. The splitting has the sign of eQVzz, for the excited level's tabulated quadrupole moment Q of −132 mb (Stone, IAEA, INDC(NDS)-0833, 2021).", "The hyperfine field rests on the calculated magnetic order, leaves out its orbital and dipolar parts, and isn't given as a value. At Sb in Pd₂MnSb it was 15% too large (Phys. Rev. C 13, OSTI 7362589).", "The isomer shift is against CaSnO₃ or SnO₂, from the density at the nucleus by a straight line that is fitted to the measured shifts of 27 sites. How well it ranks similar crystals hasn't been tested.", "Spin–orbit coupling is left out, which can move the gradients at and beside Sn. In our tests it moved some heavy elements' by next to nothing, and Bi's in Bi₂Se₃ by over half.", "The gradients are those of the magnetic state, whose order, uneven filling of the orbitals or slight distortion can give a site a gradient or an asymmetry that the structure's symmetry forbids.", "The remaining notes are on the crystal's structure and ground state.", "r²SCAN can give a metal moments that are too large, or that the real one lacks, and can choose the wrong order."], "caution": "The crystal's structure or ground state is in some doubt; see the notes after the results.", "structure": {"cell": {"a": 5.041, "c": 7.065}, "sites": [["Ni", "1a", 0, 0, 0], ["Ni", "1c", 0.5, 0.5, 0], ["Ni", "2e", 0, 0.5, 0.5], ["Ni", "2f", 0, 0.5, 0], ["Ni", "8r", 0.2458, 0.2458, 0.2378], ["Ga", "1b", 0, 0, 0.5], ["Sn", "1d", 0.5, 0.5, 0.5]], "relaxed_in": "r²SCAN", "starting_structure": "a calculated one from the Alexandria database"}, "values": {"sites": {"Sn": {"isomer_shift_mm_per_s": 1.34, "quadrupole_splitting_mm_per_s": -0.17, "Vzz_1e21_V_per_m2": 2.09, "asymmetry": 0, "Vzz_axis": "along c", "contact_hyperfine_field_T": null}}}, "ground_state": {"method": "r²SCAN", "program": "dft", "energy_above_hull_meV_per_atom": 42, "magnetic_order": "ferromagnetic", "kind_of_order_is_decided_in_this_method": false}, "notes_on_the_results": {"notes": ["At Sn, a coarser mesh of k-points changes the quadrupole splitting by 0.01 mm/s.", "At Sn the calculation gives a contact hyperfine field of +13.5 T, counted as positive along the crystal's net spin moment.", "By Löwdin's projections, Sn's valence shell holds 1.42 s and 3.15 p electrons, of which the p orbital along the axis of Vzz holds 1.08 electrons, and the two across it 1.03 each on average. These counts move charge from anions to cations, so they compare only between sites with like neighbours, and to about 0.03 electron. In our tests an imbalance of under 0.2 electron followed the gradient poorly. In a few test crystals an s electron was worth about +3.6 mm/s of shift, and a p electron −0.4.", "The remaining notes are on the crystal's structure and ground state.", "The magnetic order is undecided, since the lowest states are too close to rank with confidence."]}, "run_times": {"this_property": ["r²SCAN single point with electric field gradients, 2 runs (16 atoms, spin-polarised): 50 s (490 k-points) and 68 s (972 k-points) on 16 vCPUs (AMD EPYC).", "r²SCAN single point (16 atoms, 1,176 k-points, spin-polarised): 4.0 min on 16 vCPUs (Intel Xeon).", "Together these used 96 vCPU-minutes."]}}